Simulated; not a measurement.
{"formula": "C22H20N6NiS4", "space_group": "P-1", "property": "Bader charges", "method": {"name": "r²SCAN+rVV10, with Bader's analysis of the density", "program": "our DFT code", "known_error": "In our tests on over 100 crystals, our DFT code's and VASP's mean charges of an element differed by 0.01 e in the median, and by about 0.3 e at most, in perchlorates, where our DFT code's match a calculation with all the electrons."}, "notes": ["Sites are numbered by element in the order of the structure's list, and are given only where an element's atoms differ by 0.05 e or more.", "A Bader charge is not an oxidation state: in a salt it's usually smaller, and in an alloy it also counts how the atoms share the space.", "Our own script averages the atoms' charges, and gives any maximum of the density on a bond between two like atoms of a non-metal or metalloid to those atoms."], "caution": "The crystal's structure or ground state is in some doubt; see the notes after the results.", "values": {"mean_charges_e": {"Ni": 0.53, "C": 0.27, "N": -1.31, "H": 0.1, "S": -0.14}, "charges_of_unlike_sites_e": {"C1": 0.27, "C2": 0.46, "C3": 0.01, "C4": 0.45, "C5": -0.04, "C6": 0.0, "C7": 0.02, "C8": 0.92, "C9": -0.03, "C10": -0.03, "C11": 0.92, "N1": -1.35, "N2": -1.31, "N3": -1.28, "H1": 0.09, "H2": 0.15, "H3": 0.08, "H4": 0.1, "H5": 0.11, "H6": 0.16, "H7": 0.15, "H8": 0.06, "H9": 0.04, "H10": 0.06}, "mean_basin_volumes_Å3": {"Ni": 13.1, "C": 10.3, "N": 18.0, "H": 6.1, "S": 27.6}}, "structure": {"cell": {"a": 8.285, "b": 8.194, "c": 9.874, "alpha": 89.68, "beta": 66.86, "gamma": 75.29}, "sites": [["Ni", "1a", 0, 0, 0], ["C", "2i", 0.0688, 0.6288, 0.6779], ["C", "2i", 0.0549, 0.213, 0.487], ["C", "2i", 0.1773, 0.0802, 0.5113], ["C", "2i", 0.176, 0.1114, 0.2359], ["C", "2i", 0.2488, 0.6387, 0.9587], ["C", "2i", 0.3041, 0.9585, 0.3947], ["C", "2i", 0.3004, 0.9768, 0.255], ["C", "2i", 0.3087, 0.4651, 0.9717], ["C", "2i", 0.3598, 0.7189, 0.8542], ["C", "2i", 0.4383, 0.8129, 0.4172], ["C", "2i", 0.4629, 0.3699, 0.2441], ["N", "2i", 0.0559, 0.2267, 0.3508], ["N", "2i", 0.3171, 0.4441, 0.3265], ["N", "2i", 0.3563, 0.3216, 0.9828], ["H", "2i", -0.0119, 0.5581, 0.7583], ["H", "2i", 0.0459, 0.6892, 0.4267], ["H", "2i", 0.1498, 0.6771, 0.7237], ["H", "2i", 0.1561, 0.5488, 0.5746], ["H", "2i", 0.1728, 0.0718, 0.6222], ["H", "2i", 0.1696, 0.133, 0.1298], ["H", "2i", 0.3966, 0.8877, 0.1599], ["H", "2i", 0.396, 0.6966, 0.4174], ["H", "2i", 0.4492, 0.834, 0.5218], ["H", "2i", 0.4282, 0.2091, 0.6749], ["S", "2i", 0.0287, 0.7499, 0.0745], ["S", "2i", 0.2801, 0.933, 0.8415]], "relaxed_in": "r²SCAN+rVV10", "starting_structure": "a measured one from the Crystallography Open Database"}, "ground_state": {"method": "r²SCAN+rVV10", "program": "our DFT code", "energy_above_hull_meV_per_atom": 255, "magnetic_order": "none"}, "notes_on_the_results": {"notes": ["The basins leave out 2% of the cell, where the density is under 0.001 electrons per bohr³.", "The remaining notes are on the crystal's structure and ground state.", "Its volume ends 7% smaller and its cell's b ends 7% shorter than in the measured structure from which it began. The calculation leaves out thermal and zero-point expansion.", "In our tests on crystals of molecules, so narrow a gap in r²SCAN+rVV10 was typically 40 to 50% narrower than HSE06's."]}, "run_times": {"this_property": ["Our DFT code, r²SCAN+rVV10 single point with Bader charges (53 atoms, 80 k-points): 94 s on 16 vCPUs (Intel Xeon)."]}}